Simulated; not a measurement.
{"title": "Diffusion of Zn through AuAl₂, by Al vacancies", "series": ["Guests in AuAl₂, on the Al site", "Zn in intermetallic compounds, on a host atom's site"], "method": "Plane-wave PAW DFT in our DFT code, in a neutral periodic cell of the ideal crystal, of fixed size, at 0 K, with no zero-point energy or spin–orbit coupling. The learned potential PET-MAD-S 1.6 proposed starting structures, and gives none of the values. r²SCAN relaxed them with quicker settings: a 2×2×2 k-mesh, a smearing of 0.2 eV, coarser grids, larger cores for a host's late metals, and plane waves that fade out around 390 eV. r²SCAN's energies are single points at those structures, on a 6×6×6 mesh (interpolated from a coarser one) with that cutoff at 450 eV and a search for lower electronic and magnetic states, and are extrapolated from a smearing of 0.1 eV to none. PBEsol, RPBE and optB86b-vdW gave single points on the coarse mesh, with spin only where r²SCAN has moments and with those structures stretched to each one's own lattice, and take r²SCAN's correction for the mesh.", "search": "The potential found 10 forms and tried 44 paths between them. r²SCAN then made 11 relaxations, screened the saddles that could matter by single points, and made 4 climbing-image elastic bands, from bent starts. No saddle's vibrations were calculated. The search allows one vacancy, within 5.5 Å of the guest, and at most one host atom on a wrong site, so it leaves out clusters of vacancies. This is diffusion through the perfect lattice, while in a real film grain boundaries are often much faster.", "definitions": "The migration barrier is the highest saddle of the lowest path found on which the guest can travel without end, over the defect's lowest form. The pair has to travel as a whole, so the vacancy must also get round the guest, or leave it and come back. A binding energy is positive where the two attract. The activation energies are the highest saddle over the lone guest on its site, with and without the cost of making the vacancy, and hold at low temperature while few guests are paired. But where a vacancy costs less than the binding energy, most guests on these sites are paired in equilibrium, so the one with equilibrium vacancies counts from the pair, and equals the migration barrier. Clusters aren't allowed for. A guest that prefers another sort of site has to pay that difference too. A removed host atom goes to a reservoir at either of two limits. Each is where the host meets that pure element (face-centred cubic Au; face-centred cubic Al) or, if that comes first, where the other element's vacancies cost nothing. Each method has its own limits, which are named as in r²SCAN. These are outer bounds, which ignore antisites, the host's other compounds and any that the guest would form. A relaxation volume is by how much the defect would swell a free crystal, and directions are on the conventional cell's three axes.", "known_errors": "Against measurements, the main method's activation energies with equilibrium vacancies, taken at a pure element's chemical potential or midway between the two and not at these records' narrower limits, were 51% off on average (2.25 eV, and at worst 101% too high, for Mo in MoSi₂) for 10 cases in TiC, ZrC, NbC, NiAl, MoSi₂, TiSi₂, CoSi₂ and TiN, and 9 were too high. That misses our mark for the values. The other functionals erred alike. The cell's size and the search's limits explain a part. The rest, which wasn't tested, is probably that real samples are off stoichiometry, and diffuse by clusters of defects or along boundaries. So diffusion in a real film may be many decades faster. The barrier wasn't checked apart from the other terms. In tests, a final mesh 1.6 times as dense moved 9 barriers by 0.01 eV on average (0.4% of their size, and 0.03 eV at most), and 21 vacancies' formation energies by 0.03 eV on average (1.4% of their size, and 0.13 eV at most). Cells of twice the size moved 14 barriers by 0.09 eV on average (3.0% of their size, and 0.39 eV at most), and 12 vacancies' formation energies by 0.07 eV on average (2.3% of their size, and 0.29 eV at most). VASP in our DFT code's place moved 7 barriers by 0.01 eV on average (0.3% of their size, and 0.02 eV at most), and 4 vacancies' formation energies by 0.01 eV on average (0.3% of their size, and 0.02 eV at most). The search can miss a lower path or form. Of 53 routes that a test searched again, twice as hard and with other potentials, 4 ended with a saddle or a resting form over 0.1 eV lower, and 2 with one that much higher, by up to 23% of the barrier. Binding energies are less sure in proportion. The denser mesh moved 7 of them by 0.03 eV on average (9% of their size, and 0.06 eV at most), and the larger cells moved 10 by 0.04 eV (10%, and 0.14 eV at most).", "host": {"name": "AuAl₂", "structure": "fluorite", "space_group": "Fm-3m (225)", "r²SCAN lattice constants, Å": [6.012, 6.012, 6.012], "r²SCAN bulk modulus, GPa": 118, "supercell": "96 sites, at least 12.02 Å from their images", "formation energy, eV per atom": {"r²SCAN": -0.48, "PBEsol": -0.45, "RPBE": -0.42, "optB86b-vdW": -0.44}, "r²SCAN mean Bader charges, e": {"Au": -3.81, "Al": 1.9}, "r²SCAN chemical potentials, in eV from the pure elements'": {"Au-rich": {"Au": 0.0, "Al": -0.73}, "Al-rich": {"Au": -1.45, "Al": 0.0}}}, "values": {"migration barrier, eV": {"r²SCAN": 1.11, "PBEsol": 0.97, "RPBE": 0.89, "optB86b-vdW": 0.94}, "vacancy's formation energy, eV": {"against pure Al": {"r²SCAN": 1.9, "PBEsol": 1.92, "RPBE": 1.49, "optB86b-vdW": 1.74}, "Au-rich": {"r²SCAN": 1.18, "PBEsol": 1.24, "RPBE": 0.86, "optB86b-vdW": 1.08}, "Al-rich": {"r²SCAN": 1.9, "PBEsol": 1.92, "RPBE": 1.49, "optB86b-vdW": 1.74}}, "activation energy with equilibrium vacancies, eV": {"Au-rich": {"r²SCAN": 2.24, "PBEsol": 2.19, "RPBE": 1.73, "optB86b-vdW": 1.99}, "Al-rich": {"r²SCAN": 2.96, "PBEsol": 2.87, "RPBE": 2.35, "optB86b-vdW": 2.65}}, "binding energy of the lowest pair, eV": {"r²SCAN": 0.05, "PBEsol": 0.03, "RPBE": 0.03, "optB86b-vdW": 0.03}, "activation energy at a fixed concentration of vacancies, eV": {"r²SCAN": 1.06, "PBEsol": 0.95, "RPBE": 0.87, "optB86b-vdW": 0.91}, "r²SCAN binding energy of a pair 5.21 Å apart, eV": 0.05, "the path's highest hop that moves the guest": {"in which": "the guest moves 3.05 Å", "its top over the lowest pair, eV": {"r²SCAN": 0.82, "PBEsol": 0.77, "RPBE": 0.64, "optB86b-vdW": 0.73}}, "directions": "That barrier is for travel in all three dimensions.", "agreement": "r²SCAN, PBEsol, RPBE and optB86b-vdW put the migration barrier from 0.89 to 1.11 eV, a spread of 20% of r²SCAN's value."}, "rates": {"about": "Each is log₁₀ of a rate in s⁻¹, as ν exp(−E/kT) with that functional's energy. ν is 4.8 THz, the frequency in a sine-shaped well of the limiting hop's r²SCAN height, length and mass. That leaves out the entropy and the number of equivalent hops, which can add two or more decades, and an error of 0.1 eV is 0.75 decades at 400 °C.", "one pair's passages over the highest saddle": {"100 °C": {"r²SCAN": -2.3, "PBEsol": -0.5, "RPBE": 0.6, "optB86b-vdW": 0.1}, "400 °C": {"r²SCAN": 4.4, "PBEsol": 5.4, "RPBE": 6.0, "optB86b-vdW": 5.7}, "800 °C": {"r²SCAN": 7.5, "PBEsol": 8.1, "RPBE": 8.5, "optB86b-vdW": 8.3}}}, "the lowest form, in r²SCAN": {"form": "The guest is on a site of Al, 0.06 Å from its centre. Empty site: Al (5.3 Å from the guest).", "guest's nearest atoms' distances, Å": {"Au": [2.62, 2.62, 2.62, 2.7], "Al": [2.94, 2.94, 2.95, 3.04, 3.04, 3.04]}, "guest's Bader charge, e": 0.42, "guest's Bader volume, Å³": 14.7, "guest's moment, μB": 0.0, "relaxation volume, Å³": -2.5, "atoms around the guest (x y z from it, Å)": "Au -1.57 -1.48 1.48; Au 1.48 -1.48 -1.57; Au 1.48 1.57 1.48; Au -1.56 1.56 -1.56; Al -0.03 -2.94 -0.04; Al -0.03 0.03 2.94; Al 2.95 0.04 -0.04; Al -3.04 0.04 -0.04; Al -0.04 3.04 -0.04; Al -0.04 0.04 -3.04"}, "the highest saddle, in r²SCAN": {"on a hop in which": "an atom of Al moves 3.01 Å", "that atom's nearest atoms' distances, Å": {"Au": [2.45, 2.47, 3.14], "Al": [2.91, 2.94, 2.97], "Zn": [2.92]}, "guest's nearest atoms' distances, Å": {"Au": [2.63, 2.64, 2.65, 2.68], "Al": [2.92, 2.96, 2.96, 2.98, 3.01, 3.04]}, "guest's Bader charge, e": 0.35, "guest's Bader volume, Å³": 15.0, "guest's moment, μB": 0.0, "relaxation volume, Å³": 0.9, "atoms around the guest (x y z from it, Å)": "Au 1.53 1.49 1.52; Au 1.45 -1.58 -1.53; Au -1.52 1.53 -1.54; Au -1.52 -1.46 1.65; Al -1.52 -2.42 -0.61; Al 2.96 -0.06 -0.01; Al 0.01 2.96 -0.02; Al -2.98 0.02 0.02; Al -0.03 -0.03 -3.01; Al 0.04 0.01 3.04"}, "path": {"about": "Energies here are r²SCAN's with the quicker settings, over form A, which is the lowest with the final ones. These hops can be repeated without end, and each round advances the guest by 2.13 Å along [0 1 1] on average.", "forms": {"A": {"energy, eV": 0.0, "form": "The guest is on a site of Al, 0.06 Å from its centre. Empty site: Al (5.3 Å from the guest)."}, "B": {"energy, eV": 0.02, "form": "The guest is on a site of Al, 0.02 Å from its centre. Empty site: Al (3.0 Å from the guest)."}, "C": {"energy, eV": 0.05, "form": "The guest is on a site of Al, 0.02 Å from its centre. Empty site: Al (4.2 Å from the guest)."}}, "hops": [{"from": "B", "to": "C", "in which": "an atom of Al moves 3.01 Å", "top, eV": 1.18}, {"from": "C", "to": "B", "in which": "an atom of Al moves 3.01 Å", "top, eV": 1.18}, {"from": "B", "to": "B", "in which": "the guest moves 3.05 Å", "top, eV": 0.81}]}, "run_times": ["r²SCAN relaxation of the perfect supercell, in our DFT code (96 atoms): 43 s on 16 vCPUs (AMD EPYC).", "r²SCAN single points at the full cutoff, on the fine mesh with a search for lower electronic states, and on the coarse mesh, in our DFT code, 8 runs (95 to 96 atoms): 24 to 25 s each on one H100.", "single points in PBEsol, RPBE, optB86b-vdW, in our DFT code, 4 runs (95 to 96 atoms): 11 to 31 s each on one H100.", "relaxations of a reference crystal or molecule in each functional, in our DFT code, 8 runs (1 to 3 atoms): 5 to 14 s each on 8 vCPUs (AMD EPYC, Intel Xeon).", "a search for forms and paths with the learned potential PET-MAD-S 1.6, which only proposes structures (95 atoms): 414 s on 8 vCPUs (AMD EPYC).", "a stretch of the search for the lowest path, which is many r²SCAN relaxations and elastic bands, in our DFT code (95 atoms): 88 s on one H100.", "a search for single sites' forms with the learned potential PET-MAD-S 1.6, which only proposes structures, 2 runs (95 to 96 atoms): 67 to 202 s each on 4 vCPUs (AMD EPYC, Intel Xeon).", "r²SCAN relaxations of one site, in our DFT code, 2 runs (95 to 96 atoms): 91 to 123 s each on 8 vCPUs (AMD EPYC, Intel Xeon Platinum 8375C)."]}